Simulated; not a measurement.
{"formula": "LuGaF6", "space_group": "Fm-3m", "property": "Bader charges", "method": {"name": "r²SCAN, with Bader's analysis of the density", "program": "our DFT code", "known_error": "In our tests on over 100 crystals, our DFT code's and VASP's mean charges of an element differed by 0.01 e in the median, and by about 0.3 e at most, in perchlorates, where our DFT code's match a calculation with all the electrons."}, "notes": ["A Bader charge is not an oxidation state: in a salt it's usually smaller, and in an alloy it also counts how the atoms share the space.", "Our own script averages the atoms' charges, and gives any maximum of the density on a bond between two like atoms of a non-metal or metalloid to those atoms.", "The remaining notes are on the crystal's structure and ground state.", "The gap of a halide in r²SCAN is typically 25 to 35% too narrow, by our tests."], "structure": {"cell": {"a": 8.024}, "sites": [["Lu", "4a", 0, 0, 0], ["Ga", "4b", 0.5, 0.5, 0.5], ["F", "24e", 0.2651, 0, 0]], "relaxed_in": "r²SCAN", "starting_structure": "a calculated one from the Alexandria database"}, "values": {"mean_charges_e": {"Lu": 2.41, "Ga": 2.25, "F": -0.78}, "mean_basin_volumes_Å3": {"Lu": 11.9, "Ga": 6.3, "F": 16.3}}, "ground_state": {"method": "r²SCAN", "program": "our DFT code", "energy_above_hull_meV_per_atom": 32, "magnetic_order": "none"}, "notes_on_the_results": {"notes": ["The basins leave out 10% of the cell, where the density is under 0.001 electrons per bohr³."]}, "run_times": {"this_property": ["Our DFT code, r²SCAN single point with Bader charges (8 atoms, 7×7×7 k-mesh): 7 s on 4 vCPUs (Intel Xeon)."]}}